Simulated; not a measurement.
{"formula": "Cs4RbCl5", "space_group": "I4/mmm", "property": "band gap", "method": {"name": "HSE06, without phonons or spin–orbit coupling, but for the values that name the coupling", "program": "dft"}, "notes": ["Coordinates of k are in the reciprocal axes of the conventional cell."], "values": {"band_gap_eV": 6.21, "gap_type": "indirect", "valence_top_at": "zone-boundary point k = (0.5, 0.5, 0)", "conduction_bottom_at": "Γ", "least_direct_gap_eV": 6.25, "least_direct_gap_at": "Γ", "band_gap_with_spin_orbit_eV": 6.16}, "structure": {"cell": {"a": 4.853, "c": 34.242}, "sites": [["Cs", "4e", 0, 0, 0.1986], ["Cs", "4e", 0, 0, 0.4009], ["Rb", "2a", 0, 0, 0], ["Cl", "2b", 0, 0, 0.5], ["Cl", "4e", 0, 0, 0.0964], ["Cl", "4e", 0, 0, 0.2996]], "relaxed_in": "r²SCAN+rVV10", "starting_structure": "a calculated one from the Alexandria database"}, "ground_state": {"method": "r²SCAN+rVV10", "program": "dft", "energy_above_hull_meV_per_atom": 38, "band_gap_eV": 5.39, "magnetic_order": "none"}, "notes_on_the_results": {"notes": ["The gap with spin–orbit coupling is HSE06's, less the 0.05 eV that the coupling takes from the gap in r²SCAN on this structure."], "on_the_method": {"known_error": "In our tests on 19 halides to which it gave over 6 eV, HSE06 was 2 eV narrower than the measured gap on average."}}, "run_times": {"this_property": ["HSE06 single point with band energies (10 atoms, 25 k-points, bands at 4 k-points): 14 s on 16 vCPUs (Intel Xeon).", "r²SCAN single point, 2 runs (10 atoms): 8 s (25 k-points) and 32 s (128 k-points) on 4 vCPUs (Intel Xeon).", "r²SCAN single point with band energies, 4 runs (10 atoms, 25 k-points): from 11 s (bands at 8 k-points) to 40 s (bands at 31 k-points) on 4 vCPUs (Intel Xeon), summing to 87 s.", "r²SCAN+SOC single point with band energies (10 atoms, 25 k-points, with a search for the band edges over many further k-points): 11 s on 16 vCPUs (Intel Xeon).", "Together these used 15 vCPU-minutes.", "Of these, the runs added for a study of the band edges with spin–orbit coupling (methods run: r²SCAN, r²SCAN+SOC) used 11 vCPU-minutes.", "A calculation may also rest on runs that weren't added for it."]}}